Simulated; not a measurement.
{"formula": "C3H4BN2Cl3", "space_group": "P-1", "property": "band gap", "method": {"name": "HSE06, without phonons or spin–orbit coupling, but for the values that name the coupling", "program": "dft", "known_error": "In our tests on crystals of molecules or rare-gas atoms, HSE06's gap was 2 to 4.6 eV narrower than our G₀W₀'s and 3.8 narrower than one measured band gap, though 0.3 above one edge of absorption."}, "notes": ["Coordinates of k are in the reciprocal axes of the conventional cell."], "structure": {"cell": {"a": 5.986, "b": 7.166, "c": 8.467, "alpha": 84.48, "beta": 80.77, "gamma": 71.25}, "sites": [["C", "2i", 0.0252, 0.1388, 0.3188], ["C", "2i", 0.0538, 0.6624, 0.6693], ["C", "2i", 0.3006, 0.74, 0.7969], ["H", "2i", 0.0198, 0.4324, 0.382], ["H", "2i", 0.1263, 0.0414, 0.7898], ["H", "2i", 0.1768, 0.0269, 0.3588], ["H", "2i", 0.4476, 0.7313, 0.8589], ["B", "2i", 0.402, 0.3688, 0.7608], ["N", "2i", 0.1318, 0.9051, 0.7619], ["N", "2i", 0.2573, 0.5884, 0.7419], ["Cl", "2i", 0.2551, 0.251, 0.9363], ["Cl", "2i", 0.2942, 0.6513, 0.2042], ["Cl", "2i", 0.4097, 0.2437, 0.5769]], "relaxed_in": "r²SCAN+rVV10", "starting_structure": "a measured one from the Crystallography Open Database"}, "values": {"band_gap_eV": 5.69, "gap_type": "indirect", "valence_top_at": "zone-boundary point k = (0, 0, 0.5)", "conduction_bottom_at": "zone-boundary point k = (0.5, 0, 0)", "least_direct_gap_eV": 5.8, "least_direct_gap_at": "zone-boundary point k = (0.5, 0, 0)", "band_gap_with_spin_orbit_eV": 5.69}, "ground_state": {"method": "r²SCAN+rVV10", "program": "dft", "energy_above_hull_meV_per_atom": 143, "band_gap_eV": 4.76, "magnetic_order": "none"}, "notes_on_the_results": {"notes": ["Spin–orbit coupling doesn't change the gap in r²SCAN on this structure, and so is taken not to change HSE06's."]}, "run_times": {"this_property": ["HSE06 single point with band energies (26 atoms, 18 k-points, bands at 6 k-points): 13 s on 16 vCPUs (AMD EPYC).", "r²SCAN single point (26 atoms, 32 k-points): 13 s on 4 vCPUs (AMD EPYC).", "r²SCAN single point (26 atoms, 140 k-points): 17 s on 16 vCPUs (AMD EPYC).", "r²SCAN single point with band energies, 3 runs (26 atoms, 32 k-points): from 7 s (bands at 31 k-points) to 13 s (bands at 131 k-points) on 16 vCPUs (AMD EPYC), summing to 29 s.", "r²SCAN+SOC single point with band energies (26 atoms, 32 k-points, with a search for the band edges over many further k-points): 16 s on 16 vCPUs (AMD EPYC).", "Together these used 21 vCPU-minutes.", "Of these, the runs added for a study of the band edges with spin–orbit coupling (methods run: r²SCAN, r²SCAN+SOC) used 17 vCPU-minutes.", "A calculation may also rest on runs that weren't added for it."]}}